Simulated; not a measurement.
{"material": "amorphous SiO₂/largely crystalline HfO₂ with an oxide layer of 50% Ge and 50% Sr", "family": "dipole layers between amorphous silica and largely crystalline hafnia", "design": {"dopant": "Ge", "codopant": "Sr", "share": 50}, "added_cations_1e14_per_cm2": {"Ge": 3.63, "Sr": 3.63}, "method": "Learned potentials made this structure. NEP89 quenched the two films, and PET-MAD relaxed them, and then, with every mass set to 25 u, melted the middle of the stack at 5000 K, held it at 3200 K for 4.5 ps, cooled it to 1400 K in 9 ps and then to 100 K, and relaxed it. r²SCAN at 500 eV (PAW, Γ point, dipole correction) then relaxed it for up to 12 steps, towards 0.12 eV/Å. Atoms tagged 0 stayed where the potentials put them, and those tagged 2 moved as one body. The undoped stacks' and crystalline oxides' values were calculated beforehand in the DFT code, with the same PAW files. A threshold shift is the vacuum step of a blank, which is the same stack with a layer of HfO₂, less this stack's.", "check_against_measurements": "This method missed its check: for six elements, differences between mean shifts were 0.32 V off, where 0.25 was allowed and predicting no change gives 0.44. That supports a large change's direction, and not its size. The other quantities are unchecked. No measured shift was compared for Ge. Measured with Sr alone, in other stacks: the most negative of five caps of unknown dose (Kirsch et al., Applied Physics Letters, 2008), whose shifts were 0.25 to 0.6 V in size (Sivasubramani et al., VLSI Symposium 2007).", "limits": "There is no silicon channel, gate metal or fixed charge, and the layer was put at the interface by hand. The potentials have no explicit long-range electrostatics. PET-MAD's energies favour large dipoles more than r²SCAN's do, so it probably exaggerates differences between layers. The slab's free faces can set its gap. The melt's height is fixed by an assumed volume for each oxide, which the added thickness mostly repeats.", "note": "This is one small glass. Its step scatters from glass to glass by 0.6 to 1.2 V, depending on the layer, so only the mean of many is a prediction. A state's shares are as the DFT code divides it among the atoms, and another division would give other shares.", "zero_of_the_shifts": "The blank only adds HfO₂ to HfO₂, which should shift nothing, yet its vacuum step lies 0.26 ± 0.05 V from that of the stack with no layer, for an unknown cause. So the zero of these shifts is unsure by about that much, and those from the blank were mostly more negative than the measured ones.", "threshold_shift_of_all_cells_V": {"mean": -0.64, "standard_error": 0.074, "cells": 128, "mean_from_the_stack_with_no_layer": -0.375}, "r2SCAN": {"vacuum_step_hafnia_less_silica_eV": -1.125, "slab_gap_eV": 3.922, "highest_filled_state_shares": {"O": 0.94, "Si": 0.04, "Hf": 0.0, "Ge": 0.0, "Sr": 0.01}, "lowest_empty_state_shares": {"O": 0.63, "Si": 0.02, "Hf": 0.1, "Ge": 0.17, "Sr": 0.07}, "threshold_shift_V": -0.704, "largest_force_left_eV_per_angstrom": 0.066, "dopants": {"Ge": {"effective_coordination_number": 3.97, "oxygen_bond_angstrom": 1.759, "share_of_its_oxygens_on_Si": 0.23, "share_of_its_oxygens_on_Hf": 0.38}, "Sr": {"effective_coordination_number": 4.49, "oxygen_bond_angstrom": 2.511, "share_of_its_oxygens_on_Si": 0.25, "share_of_its_oxygens_on_Hf": 0.5}}, "Si_O_Si_bridges": 44, "oxygens_on_one_Si": 8, "O_O_bonds": 0}, "structure_from_the_learned_potentials": {"cell_angstrom": [10.5, 10.5, 29.0], "elements": "O O Si O O Si O O O O Si Si O Si O O Si Si Si O Si O O O Si Si O O O O Si Si O O O O Si O O O O O Si O Si Si O Si O O O O Si O O O O O O O O Si O Si Si Si O O Si O O O O O Hf O O O O O O Hf Hf Hf Hf O Hf Hf O O O O O O O Hf O Hf O O O O O O Hf O Hf Hf O O Hf O Hf O O O O O Hf Hf Hf O O Hf O O O Hf O O O Hf Hf O O Hf O O O O Hf Hf O O O O Ge O O Sr Ge O O O O O O Ge Sr Sr Sr Ge O O", "tags": "10011100110111100111001010010100011010000001010000110001011001111111010121122121211112211111222221211221122211222122111111112222111221221211222211111111111111111111", "positions_angstrom": [[9.933, 5.842, 11.37], [4.109, 6.675, 7.333], [1.584, 4.051, 7.856], [9.676, 8.574, 14.458], [7.26, 5.569, 11.053], [1.927, 3.022, 10.44], [2.352, 7.379, 5.579], [8.678, 5.124, 7.473], [2.133, 1.713, 9.48], [8.888, 3.423, 9.576], [1.629, 8.667, 6.3], [8.537, 5.263, 12.007], [8.365, 5.87, 13.502], [1.39, 8.921, 9.434], [3.699, 7.814, 12.381], [1.655, 8.47, 7.926], [7.398, 9.168, 8.389], [4.549, 5.413, 15.028], [9.273, 10.15, 10.558], [4.594, 5.821, 10.897], [3.836, 0.393, 6.158], [2.869, 3.189, 7.388], [4.23, 5.409, 13.445], [0.127, 3.354, 7.692], [3.672, 6.266, 12.164], [7.943, 5.652, 6.109], [7.91, 9.407, 5.289], [0.096, 9.902, 9.639], [6.96, 10.434, 7.469], [1.147, 7.559, 10.244], [5.672, 6.67, 7.752], [6.789, 10.482, 5.848], [5.194, 10.15, 5.608], [2.75, 9.757, 9.833], [0.772, 7.584, 12.799], [5.534, 3.272, 6.514], [0.868, 6.608, 11.523], [0.074, 8.82, 5.812], [6.182, 8.06, 8.448], [6.534, 6.389, 6.421], [7.602, 4.289, 5.237], [2.514, 9.981, 5.906], [3.943, 3.288, 6.158], [4.522, 1.073, 10.359], [9.007, 8.393, 6.015], [10.455, 8.92, 13.116], [3.984, 0.674, 7.763], [2.973, 6.073, 6.327], [8.116, 2.613, 7.139], [3.692, 1.853, 5.404], [0.529, 2.863, 11.235], [1.791, 4.296, 9.449], [9.042, 3.619, 7.987], [3.614, 4.779, 5.504], [7.008, 1.477, 5.204], [2.135, 5.667, 11.859], [8.846, 6.849, 5.462], [5.053, 1.812, 12.797], [8.731, 3.637, 12.133], [8.65, 8.45, 7.613], [5.913, 5.393, 8.721], [3.37, 0.681, 9.276], [9.046, 1.201, 10.942], [9.433, 2.762, 10.958], [4.696, 2.396, 11.37], [5.878, 5.053, 10.331], [3.686, 4.194, 15.71], [5.704, 3.455, 10.631], [7.038, 2.917, 5.973], [7.919, 9.63, 9.833], [1.665, 5.462, 7.078], [1.08, 10.119, 13.348], [0.44, 6.032, 23.79], [6.686, 7.876, 14.724], [0.727, 4.295, 19.618], [8.08, 7.774, 21.781], [5.36, 0.778, 21.976], [1.918, 4.031, 17.853], [8.125, 2.522, 23.736], [4.063, 7.436, 18.373], [0.435, 2.532, 23.795], [10.498, 7.881, 16.153], [0.839, 7.789, 19.92], [8.758, 5.973, 18.3], [3.085, 5.857, 17.502], [0.433, 9.535, 23.796], [6.832, 4.273, 23.363], [5.577, 7.926, 19.529], [7.202, 0.152, 14.959], [10.133, 1.235, 15.209], [4.394, 4.346, 18.347], [5.297, 6.06, 20.274], [8.08, 4.271, 21.778], [8.124, 9.519, 23.742], [5.359, 4.278, 21.973], [1.582, 7.784, 23.367], [0.11, 0.78, 21.979], [0.689, 0.742, 19.588], [2.83, 7.789, 21.78], [9.808, 2.693, 20.137], [4.624, 1.209, 17.971], [8.08, 0.77, 21.783], [5.359, 7.781, 21.975], [6.906, 2.313, 19.62], [3.143, 2.555, 18.533], [0.108, 7.783, 21.98], [4.244, 2.529, 22.262], [6.831, 7.774, 23.366], [1.315, 9.416, 16.016], [2.412, 1.522, 15.002], [1.58, 0.783, 23.37], [8.129, 6.018, 23.736], [9.496, 2.528, 22.265], [4.458, 2.528, 20.192], [5.683, 2.526, 23.79], [2.876, 9.534, 23.741], [1.756, 2.556, 20.014], [1.807, 1.13, 17.96], [5.773, 4.196, 19.746], [8.462, 9.292, 18.645], [8.532, 2.657, 18.532], [6.935, 9.779, 19.794], [9.802, 9.367, 20.193], [5.584, 0.752, 19.689], [2.831, 4.281, 21.777], [2.881, 6.033, 23.731], [2.878, 2.536, 23.739], [9.498, 6.027, 22.264], [7.486, 7.398, 18.87], [4.641, 9.933, 15.158], [9.833, 5.96, 20.103], [9.494, 9.53, 22.268], [6.829, 0.773, 23.368], [4.448, 9.574, 20.112], [5.687, 6.027, 23.787], [4.248, 6.03, 22.259], [7.362, 4.564, 18.545], [0.11, 4.278, 21.979], [9.879, 4.217, 18.039], [1.706, 9.44, 19.418], [1.585, 4.281, 23.365], [4.243, 9.53, 22.266], [5.682, 9.526, 23.794], [2.83, 0.787, 21.784], [7.983, 2.012, 16.696], [1.819, 6.125, 19.327], [1.168, 0.346, 14.991], [8.996, 9.548, 16.689], [6.302, 9.252, 17.398], [3.746, 10.017, 12.776], [7.466, 6.343, 14.926], [9.421, 0.757, 18.556], [3.19, 3.072, 11.433], [10.077, 7.748, 18.192], [1.346, 6.428, 16.39], [6.198, 5.138, 15.195], [4.111, 6.674, 15.917], [8.624, 0.591, 15.897], [5.061, 1.967, 15.179], [3.352, 9.619, 17.402], [1.258, 3.699, 15.506], [6.188, 9.299, 15.643], [9.445, 9.319, 11.928], [8.716, 6.423, 16.22]]}, "structure_after_r2SCAN": {"cell_angstrom": [10.5, 10.5, 29.0], "elements": "O O Si O O Si O O O O Si Si O Si O O Si Si Si O Si O O O Si Si O O O O Si Si O O O O Si O O O O O Si O Si Si O Si O O O O Si O O O O O O O O Si O Si Si Si O O Si O O O O O Hf O O O O O O Hf Hf Hf Hf O Hf Hf O O O O O O O Hf O Hf O O O O O O Hf O Hf Hf O O Hf O Hf O O O O O Hf Hf Hf O O Hf O O O Hf O O O Hf Hf O O Hf O O O O Hf Hf O O O O Ge O O Sr Ge O O O O O O Ge Sr Sr Sr Ge O O", "tags": "10011100110111100111001010010100011010000001010000110001011001111111010121122121211112211111222221211221122211222122111111112222111221221211222211111111111111111111", "positions_angstrom": [[9.972, 5.852, 11.391], [4.109, 6.675, 7.333], [1.584, 4.051, 7.856], [9.549, 8.7, 14.414], [7.29, 5.605, 11.034], [1.924, 3.034, 10.436], [2.352, 7.379, 5.579], [8.678, 5.124, 7.473], [2.123, 1.732, 9.469], [8.888, 3.409, 9.575], [1.629, 8.667, 6.3], [8.553, 5.306, 12.006], [8.357, 5.949, 13.488], [1.383, 8.943, 9.432], [3.657, 7.948, 12.348], [1.655, 8.47, 7.926], [7.398, 9.168, 8.389], [4.582, 5.385, 15.051], [9.252, 10.16, 10.543], [4.635, 5.932, 10.92], [3.836, 0.393, 6.158], [2.869, 3.189, 7.388], [4.292, 5.576, 13.468], [0.127, 3.354, 7.692], [3.705, 6.394, 12.183], [7.943, 5.652, 6.109], [7.91, 9.407, 5.289], [0.078, 9.917, 9.623], [6.96, 10.434, 7.469], [1.16, 7.603, 10.281], [5.672, 6.67, 7.752], [6.789, 10.482, 5.848], [5.194, 10.15, 5.608], [2.738, 9.785, 9.82], [0.713, 7.615, 12.853], [5.534, 3.272, 6.514], [0.885, 6.66, 11.565], [0.074, 8.82, 5.812], [6.182, 8.06, 8.448], [6.534, 6.389, 6.421], [7.602, 4.289, 5.237], [2.514, 9.981, 5.906], [3.943, 3.288, 6.158], [4.521, 1.126, 10.324], [9.007, 8.393, 6.015], [10.348, 8.948, 13.066], [3.984, 0.674, 7.763], [2.973, 6.073, 6.327], [8.116, 2.613, 7.139], [3.692, 1.853, 5.404], [0.528, 2.887, 11.236], [1.798, 4.31, 9.447], [9.042, 3.619, 7.987], [3.614, 4.779, 5.504], [7.008, 1.477, 5.204], [2.171, 5.747, 11.916], [8.846, 6.849, 5.462], [5.114, 1.858, 12.747], [8.728, 3.673, 12.134], [8.65, 8.45, 7.613], [5.913, 5.393, 8.721], [3.362, 0.7, 9.27], [9.071, 1.202, 10.99], [9.428, 2.773, 10.971], [4.706, 2.44, 11.34], [5.884, 5.117, 10.341], [3.91, 3.975, 15.49], [5.687, 3.524, 10.624], [7.038, 2.917, 5.973], [7.888, 9.691, 9.811], [1.665, 5.462, 7.078], [0.898, 10.223, 13.172], [0.096, 6.458, 23.772], [6.614, 8.052, 14.565], [0.483, 4.713, 19.582], [7.736, 8.199, 21.763], [5.016, 1.204, 21.958], [1.759, 4.485, 17.76], [7.781, 2.947, 23.718], [3.976, 7.956, 18.313], [0.091, 2.958, 23.777], [10.357, 8.287, 16.189], [0.527, 8.228, 19.925], [8.497, 6.376, 18.293], [2.904, 6.346, 17.658], [0.089, 9.961, 23.778], [6.489, 4.698, 23.345], [5.38, 8.336, 19.648], [7.331, 0.38, 14.719], [10.098, 1.587, 15.004], [4.206, 4.741, 18.33], [4.998, 6.456, 20.274], [7.737, 4.696, 21.76], [7.781, 9.944, 23.724], [5.016, 4.704, 21.955], [1.238, 8.209, 23.349], [-0.234, 1.206, 21.961], [0.456, 1.165, 19.515], [2.486, 8.215, 21.762], [9.53, 3.124, 20.109], [4.427, 1.563, 18.004], [7.736, 1.196, 21.765], [5.016, 8.207, 21.957], [6.672, 2.718, 19.549], [2.949, 2.976, 18.47], [-0.236, 8.208, 21.962], [3.901, 2.954, 22.244], [6.487, 8.199, 23.348], [1.232, 9.733, 15.858], [2.394, 1.596, 14.682], [1.236, 1.208, 23.352], [7.786, 6.443, 23.718], [9.152, 2.953, 22.246], [4.198, 2.96, 20.18], [5.34, 2.952, 23.772], [2.532, 9.96, 23.722], [1.516, 2.977, 19.926], [1.591, 1.564, 17.871], [5.546, 4.595, 19.748], [8.23, 9.694, 18.502], [8.305, 3.07, 18.461], [6.669, 10.186, 19.651], [9.51, 9.782, 20.177], [5.355, 1.17, 19.745], [2.487, 4.707, 21.759], [2.537, 6.459, 23.713], [2.534, 2.962, 23.721], [9.154, 6.453, 22.246], [7.22, 7.793, 18.869], [4.701, 10.146, 15.102], [9.555, 6.372, 20.095], [9.15, 9.956, 22.25], [6.485, 1.199, 23.349], [4.204, 9.991, 20.142], [5.343, 6.452, 23.769], [3.904, 6.455, 22.24], [7.123, 4.96, 18.537], [-0.234, 4.703, 21.961], [9.652, 4.632, 18.036], [1.423, 9.846, 19.339], [1.241, 4.706, 23.347], [3.899, 9.956, 22.248], [5.339, 9.952, 23.776], [2.487, 1.213, 21.766], [7.864, 2.345, 16.564], [1.576, 6.54, 19.43], [1.04, 0.564, 14.741], [9.112, 10.023, 16.645], [6.54, 9.67, 17.15], [3.706, 10.17, 12.816], [7.446, 6.553, 14.86], [9.187, 1.186, 18.54], [3.184, 3.084, 11.432], [9.796, 8.141, 18.195], [1.305, 7.032, 16.593], [6.242, 5.32, 15.234], [3.937, 6.528, 15.965], [8.617, 0.973, 15.768], [5.365, 2.118, 15.102], [3.182, 10.069, 17.29], [1.541, 3.782, 15.252], [6.294, 9.554, 15.436], [9.35, 9.218, 11.84], [8.594, 6.773, 16.214]]}, "run_times": ["melt and quench of 2 cells with the learned potential PET-MAD, 64 runs (164 atoms): 3,518 to 6,139 s each on 4 vCPUs (AMD EPYC).", "r²SCAN relaxation, 128 runs (164 atoms): 112 to 991 s each on 16 vCPUs (AMD EPYC, Intel Xeon).", "HSE06 single point, 4 runs (164 atoms): 433 to 729 s each on 16 vCPUs (AMD EPYC, Intel Xeon)."]}